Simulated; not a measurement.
{"material": "amorphous SiO₂/largely crystalline HfO₂ with an oxide layer of Tl", "family": "dipole layers between amorphous silica and largely crystalline hafnia", "design": {"dopant": "Tl", "codopant": null, "share": 50}, "added_cations_1e14_per_cm2": {"Tl": 7.26}, "method": "Learned potentials made this structure. NEP89 quenched the two films, and PET-MAD relaxed them, and then, with every mass set to 25 u, melted the middle of the stack at 5000 K, held it at 3200 K for 4.5 ps, cooled it to 1400 K in 9 ps and then to 100 K, and relaxed it. r²SCAN at 500 eV (PAW, Γ point, dipole correction) then relaxed it for up to 12 steps, towards 0.12 eV/Å. Atoms tagged 0 stayed where the potentials put them, and those tagged 2 moved as one body. The undoped stacks' and crystalline oxides' values were calculated beforehand in the DFT code, with the same PAW files. A threshold shift is the vacuum step of a blank, which is the same stack with a layer of HfO₂, less this stack's.", "check_against_measurements": "This method missed its check: for six elements, differences between mean shifts were 0.32 V off, where 0.25 was allowed and predicting no change gives 0.44. That supports a large change's direction, and not its size. The other quantities are unchecked. No measured shift was compared for Tl.", "limits": "There is no silicon channel, gate metal or fixed charge, and the layer was put at the interface by hand. The potentials have no explicit long-range electrostatics. PET-MAD's energies favour large dipoles more than r²SCAN's do, so it probably exaggerates differences between layers. The slab's free faces can set its gap. The melt's height is fixed by an assumed volume for each oxide, which the added thickness mostly repeats.", "note": "This is one small glass. Its step scatters from glass to glass by 0.6 to 1.2 V, depending on the layer, so only the mean of many is a prediction. A state's shares are as the DFT code divides it among the atoms, and another division would give other shares.", "zero_of_the_shifts": "The blank only adds HfO₂ to HfO₂, which should shift nothing, yet its vacuum step lies 0.26 ± 0.05 V from that of the stack with no layer, for an unknown cause. So the zero of these shifts is unsure by about that much, and those from the blank were mostly more negative than the measured ones.", "threshold_shift_of_all_cells_V": {"mean": -1.111, "standard_error": 0.082, "cells": 122, "mean_from_the_stack_with_no_layer": -0.859}, "r2SCAN": {"vacuum_step_hafnia_less_silica_eV": -0.734, "slab_gap_eV": 3.069, "highest_filled_state_shares": {"O": 0.48, "Si": 0.01, "Hf": 0.03, "Tl": 0.48}, "lowest_empty_state_shares": {"O": 0.37, "Si": 0.01, "Hf": 0.12, "Tl": 0.5}, "threshold_shift_V": -1.269, "largest_force_left_eV_per_angstrom": 0.169, "dopants": {"Tl": {"effective_coordination_number": 2.97, "oxygen_bond_angstrom": 2.551, "share_of_its_oxygens_on_Si": 0.67, "share_of_its_oxygens_on_Hf": 0.4}}, "Si_O_Si_bridges": 45, "oxygens_on_one_Si": 6, "O_O_bonds": 0}, "structure_from_the_learned_potentials": {"cell_angstrom": [10.5, 10.5, 30.0], "elements": "O O Si O Si Si Si O O O O Si O O O O O O O Si O Si O Si O Si Si O O Si O Si O O O O O Si O O Si O Si Si O O Si O O O O Si Si O O O Si O Si O O O O O O O O Si O Si Si O Hf O O Hf O Hf O O Hf O Hf O O O O O Hf Hf O O Hf O O O O Hf O O Hf O O O O O O O Hf Hf O O O O Hf O Hf O Hf Hf O O Hf Hf Hf O O Hf O O Hf O Hf O O O O Hf O Hf O O O O Tl O Tl Tl O Tl O Tl Tl Tl Tl O", "tags": "011100011011011010010101011011011011110001000101111110110001100010011101221111111222212112211211212112111122122121222221122211212222211122112121111111111111", "positions_angstrom": [[1.367, 3.552, 9.372], [1.457, 4.769, 11.848], [6.982, 4.739, 9.805], [6.376, 5.407, 11.141], [2.68, 0.043, 7.577], [1.785, 3.06, 7.876], [7.221, 2.867, 6.261], [4.846, 9.119, 13.322], [8.924, 9.125, 11.283], [1.906, 1.447, 7.809], [6.575, 10.205, 11.883], [4.093, 7.925, 12.569], [5.672, 4.278, 8.964], [0.918, 8.884, 14.703], [4.837, 6.539, 12.753], [3.459, 10.0, 8.923], [3.354, 9.917, 15.644], [0.466, 3.497, 6.951], [2.461, 7.602, 8.903], [1.792, 10.132, 15.46], [6.526, 1.433, 5.86], [1.189, 7.76, 13.558], [8.234, 2.994, 7.613], [7.765, 10.153, 10.813], [9.153, 5.465, 6.883], [5.85, 5.288, 12.695], [7.561, 2.414, 11.186], [6.089, 9.77, 7.094], [8.417, 1.126, 10.757], [5.616, 0.043, 13.171], [8.081, 5.749, 9.202], [0.045, 9.194, 11.216], [1.156, 2.295, 11.918], [5.876, 3.805, 6.474], [1.663, 0.853, 14.294], [0.546, 7.916, 12.069], [8.043, 3.605, 10.25], [1.838, 3.427, 10.972], [10.291, 7.312, 8.196], [7.688, 7.738, 7.671], [4.943, 3.433, 7.785], [9.778, 1.456, 13.597], [8.811, 6.591, 8.004], [9.366, 3.856, 6.731], [3.839, 0.305, 6.429], [3.786, 8.354, 11.049], [5.399, 0.698, 6.826], [3.421, 3.022, 10.965], [9.972, 4.078, 13.523], [7.017, 5.462, 13.749], [2.766, 7.681, 13.417], [0.993, 4.724, 13.459], [8.944, 2.843, 13.833], [5.242, 8.067, 8.884], [5.96, 2.298, 10.94], [2.021, 4.053, 14.447], [3.756, 8.474, 9.455], [8.5, 3.417, 5.341], [6.584, 8.789, 8.261], [4.531, 1.243, 12.769], [0.669, 6.281, 13.99], [1.533, 9.385, 7.281], [3.312, 3.668, 7.574], [7.314, 9.8, 9.31], [6.306, 0.374, 14.553], [0.505, 9.265, 9.673], [5.182, 1.82, 8.016], [0.747, 1.158, 12.99], [7.765, 2.813, 12.725], [4.69, 2.619, 11.897], [1.046, 8.33, 8.459], [0.699, 10.38, 12.036], [8.379, 9.612, 23.124], [4.881, 0.547, 24.651], [1.205, 6.88, 20.361], [1.385, 0.149, 18.955], [1.409, 9.382, 20.925], [4.868, 5.378, 19.484], [8.352, 9.361, 20.988], [4.869, 9.352, 20.961], [10.132, 2.77, 20.496], [10.127, 5.479, 22.843], [1.375, 4.36, 23.128], [3.129, 0.224, 22.84], [3.128, 5.471, 22.833], [3.158, 9.342, 18.976], [10.129, 0.229, 22.832], [4.863, 4.075, 21.032], [1.558, 5.306, 19.122], [6.629, 6.947, 24.225], [1.377, 0.546, 24.653], [6.475, 6.52, 18.954], [4.86, 0.131, 19.378], [1.374, 2.988, 24.602], [3.211, 4.05, 18.975], [8.345, 2.828, 15.306], [4.874, 2.989, 24.606], [8.167, 5.213, 19.095], [3.127, 2.945, 22.646], [9.981, 1.408, 18.878], [6.616, 2.676, 20.546], [8.376, 5.799, 24.659], [10.076, 9.359, 18.981], [1.45, 4.056, 20.98], [3.284, 6.563, 18.976], [1.349, 1.566, 20.518], [10.128, 8.202, 22.646], [6.628, 8.2, 22.642], [6.65, 7.94, 20.442], [10.129, 6.949, 24.231], [4.878, 5.798, 24.648], [4.89, 6.855, 20.883], [10.129, 2.953, 22.645], [10.143, 4.321, 19.182], [3.129, 6.944, 24.221], [3.128, 8.197, 22.637], [10.13, 1.696, 24.226], [6.63, 0.228, 22.835], [6.629, 1.694, 24.23], [3.086, 2.667, 20.479], [8.496, 5.248, 17.193], [8.38, 0.546, 24.652], [1.378, 9.611, 23.124], [3.129, 1.694, 24.23], [10.161, 8.159, 20.565], [4.85, 1.548, 20.809], [8.378, 8.241, 24.598], [3.11, 7.994, 20.461], [4.878, 8.239, 24.595], [8.38, 2.988, 24.6], [4.878, 4.356, 23.127], [6.629, 5.475, 22.836], [8.379, 4.363, 23.13], [3.214, 1.308, 18.84], [8.371, 1.555, 20.822], [8.292, 4.067, 20.96], [1.38, 8.239, 24.597], [4.88, 9.61, 23.124], [6.602, 9.323, 18.998], [8.362, 0.18, 19.368], [1.38, 5.798, 24.654], [1.142, 0.047, 16.888], [6.623, 2.949, 22.649], [6.485, 4.006, 19.027], [6.584, 4.452, 15.974], [6.614, 1.282, 18.951], [8.797, 6.228, 12.208], [3.843, 2.064, 15.558], [1.092, 5.766, 17.295], [9.704, 7.233, 16.533], [5.003, 3.89, 12.858], [8.079, 0.537, 16.077], [3.062, 5.769, 15.884], [5.236, 8.607, 16.015], [0.077, 3.362, 16.673], [8.599, 6.905, 20.213]]}, "structure_after_r2SCAN": {"cell_angstrom": [10.5, 10.5, 30.0], "elements": "O O Si O Si Si Si O O O O Si O O O O O O O Si O Si O Si O Si Si O O Si O Si O O O O O Si O O Si O Si Si O O Si O O O O Si Si O O O Si O Si O O O O O O O O Si O Si Si O Hf O O Hf O Hf O O Hf O Hf O O O O O Hf Hf O O Hf O O O O Hf O O Hf O O O O O O O Hf Hf O O O O Hf O Hf O Hf Hf O O Hf Hf Hf O O Hf O O Hf O Hf O O O O Hf O Hf O O O O Tl O Tl Tl O Tl O Tl Tl Tl Tl O", "tags": "011100011011011010010101011011011011110001000101111110110001100010011101221111111222212112211211212112111122122121222221122211212222211122112121111111111111", "positions_angstrom": [[1.367, 3.552, 9.372], [1.512, 4.628, 11.824], [7.008, 4.717, 9.816], [6.461, 5.317, 11.211], [2.68, 0.043, 7.577], [1.785, 3.06, 7.876], [7.221, 2.867, 6.261], [4.996, 8.791, 13.291], [8.883, 8.974, 11.205], [1.906, 1.447, 7.809], [6.622, 10.068, 11.924], [4.013, 7.793, 12.493], [5.672, 4.278, 8.964], [0.725, 8.725, 14.62], [4.445, 6.262, 12.389], [3.459, 10.0, 8.923], [3.103, 9.724, 15.722], [0.466, 3.497, 6.951], [2.461, 7.602, 8.903], [1.552, 9.956, 15.429], [6.526, 1.433, 5.86], [1.128, 7.649, 13.476], [8.234, 2.994, 7.613], [7.774, 10.08, 10.818], [9.153, 5.465, 6.883], [5.598, 5.137, 12.587], [7.518, 2.334, 11.144], [6.089, 9.77, 7.094], [8.434, 1.05, 10.817], [5.56, -0.169, 13.138], [8.081, 5.749, 9.202], [-0.0, 9.064, 11.188], [1.134, 2.143, 11.849], [5.876, 3.805, 6.474], [1.53, 0.704, 14.285], [0.495, 7.744, 11.974], [8.002, 3.505, 10.188], [1.836, 3.294, 10.939], [10.291, 7.312, 8.196], [7.688, 7.738, 7.671], [4.943, 3.433, 7.785], [9.711, 1.49, 13.525], [8.811, 6.591, 8.004], [9.366, 3.856, 6.731], [3.839, 0.305, 6.429], [3.75, 8.44, 11.045], [5.399, 0.698, 6.826], [3.382, 2.778, 10.835], [9.782, 4.143, 13.26], [6.482, 5.483, 13.856], [2.704, 7.775, 13.392], [0.858, 4.603, 13.349], [8.864, 2.875, 13.725], [5.242, 8.067, 8.884], [5.94, 2.093, 10.844], [1.692, 3.778, 14.405], [3.756, 8.474, 9.455], [8.5, 3.417, 5.341], [6.584, 8.789, 8.261], [4.444, 0.96, 12.607], [0.723, 6.151, 13.926], [1.533, 9.385, 7.281], [3.312, 3.668, 7.574], [7.314, 9.8, 9.31], [6.102, 0.286, 14.549], [0.505, 9.265, 9.673], [5.182, 1.82, 8.016], [0.662, 1.07, 12.962], [7.623, 2.762, 12.691], [4.638, 2.359, 11.771], [1.046, 8.33, 8.459], [0.546, 10.241, 12.089], [7.76, 9.37, 22.966], [4.262, 0.305, 24.494], [0.555, 6.661, 20.152], [0.794, -0.088, 18.861], [0.782, 9.152, 20.771], [4.256, 5.161, 19.35], [7.728, 9.141, 20.829], [4.267, 9.112, 20.796], [9.509, 2.555, 20.331], [9.507, 5.237, 22.685], [0.755, 4.118, 22.97], [2.51, -0.018, 22.682], [2.508, 5.229, 22.676], [2.546, 9.106, 18.852], [9.51, -0.013, 22.674], [4.258, 3.834, 20.872], [0.943, 5.051, 18.983], [6.009, 6.705, 24.067], [0.757, 0.304, 24.495], [5.833, 6.325, 18.818], [4.256, -0.093, 19.224], [0.755, 2.746, 24.445], [2.607, 3.816, 18.828], [8.374, 2.887, 15.236], [4.254, 2.747, 24.449], [7.563, 5.038, 18.94], [2.507, 2.703, 22.488], [9.375, 1.17, 18.734], [6.014, 2.462, 20.382], [7.756, 5.557, 24.501], [9.46, 9.122, 18.813], [0.832, 3.832, 20.812], [2.66, 6.327, 18.847], [0.739, 1.347, 20.378], [9.508, 7.96, 22.488], [6.008, 7.958, 22.484], [6.017, 7.726, 20.294], [9.509, 6.707, 24.073], [4.259, 5.556, 24.49], [4.264, 6.617, 20.754], [9.51, 2.711, 22.487], [9.52, 4.103, 19.002], [2.51, 6.702, 24.063], [2.509, 7.955, 22.48], [9.51, 1.454, 24.068], [6.01, -0.014, 22.677], [6.01, 1.452, 24.072], [2.489, 2.433, 20.334], [7.883, 5.329, 17.073], [7.76, 0.304, 24.494], [0.759, 9.369, 22.966], [2.509, 1.452, 24.073], [9.528, 7.938, 20.416], [4.258, 1.314, 20.657], [7.758, 7.999, 24.44], [2.488, 7.756, 20.314], [4.258, 7.997, 24.438], [7.761, 2.746, 24.442], [4.258, 4.114, 22.97], [6.01, 5.233, 22.678], [7.759, 4.121, 22.972], [2.612, 1.08, 18.72], [7.76, 1.33, 20.67], [7.687, 3.836, 20.803], [0.761, 7.997, 24.439], [4.26, 9.368, 22.966], [5.993, 9.099, 18.824], [7.75, -0.04, 19.226], [0.761, 5.556, 24.496], [0.728, -0.177, 16.774], [6.004, 2.707, 22.491], [5.896, 3.807, 18.86], [6.276, 4.068, 15.868], [6.016, 1.066, 18.79], [8.238, 6.905, 13.346], [3.863, 1.684, 15.55], [0.613, 5.406, 17.084], [9.416, 7.022, 16.437], [4.903, 3.659, 12.71], [8.044, 0.481, 15.917], [2.7, 5.472, 15.907], [4.94, 8.233, 16.074], [0.131, 2.856, 16.534], [7.967, 6.687, 20.09]]}, "run_times": ["melt and quench of 2 cells with the learned potential PET-MAD, 64 runs (156 atoms): 1,839 to 5,260 s each on 4 vCPUs (AMD EPYC, Intel Xeon).", "r²SCAN relaxation, 122 runs (156 atoms): 89 to 1,435 s each on 16 vCPUs (AMD EPYC, Intel Xeon).", "HSE06 single point, 4 runs (156 atoms): 441 to 870 s each on 16 vCPUs (AMD EPYC, Intel Xeon)."]}